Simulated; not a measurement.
{"formula": "Zr2Mn3Ni4", "space_group": "C2/m", "property": "electric field gradients and quadrupole couplings", "method": {"name": "r²SCAN", "program": "our DFT code", "known_error": "In our tests on 74 crystals, none a known magnet or with a U, 83 quadrupole couplings lay typically 10% from the measured ones, but small ones can be far off, and in four salts with nearly degenerate d orbitals Fe's Mössbauer splittings were mostly 1.6 to 3 times too large."}, "notes": ["The gradients are for atoms at rest. Vzz is the tensor's principal value of largest size. A coupling is the size of eQVzz/h, for the isotope's tabulated quadrupole moment Q (Stone, IAEA, INDC(NDS)-0833, 2021). A site's number counts its element's sites in the structure's order.", "The gradient at Ni is less sure than the known error says. In our repeats of gradients over 0.3 × 10²¹ V/m² that passed our other checks, our DFT code's and VASP's sizes differed by over a quarter at 17 of 48 sites of Ni and 12 of 44 of Ir, against 4% of all others.", "The remaining notes are on the crystal's structure and ground state.", "A non-collinear magnetic order, of which none was calculated, may be lower.", "r²SCAN can give a metal moments that are too large, or that the real one lacks, and can choose the wrong order.", "r²SCAN's large moments on Mn made several metals' volumes over 5% too large in our tests."], "caution": "Some of these results are doubtful; see the notes after them.", "values": {"sites": {"Zr": {"Vzz_1e21_V_per_m2": 4.66, "asymmetry": 0.42, "isotope": "91Zr", "quadrupole_coupling_size_MHz": 19.8, "highest_NQR_line_MHz": 5.76}, "Mn1": {"Vzz_1e21_V_per_m2": 3.03, "asymmetry": 0.3, "Vzz_axis": "along a", "isotope": "55Mn", "quadrupole_coupling_size_MHz": 24.2, "highest_NQR_line_MHz": 7.14}, "Mn2": {"Vzz_1e21_V_per_m2": 2.44, "asymmetry": 0.22, "Vzz_axis": "at 74° to its shortest bond (to Mn)", "isotope": "55Mn", "quadrupole_coupling_size_MHz": 19.5, "highest_NQR_line_MHz": 5.79}, "Ni": {"Vzz_1e21_V_per_m2": -2.97, "asymmetry": 0.65, "isotope": "61Ni", "quadrupole_coupling_size_MHz": 11.7, "highest_NQR_line_MHz": 6.22}}}, "structure": {"cell": {"a": 4.798, "b": 8.566, "c": 6.395, "beta": 108.03}, "sites": [["Zr", "4i", 0.3728, 0, 0.7123], ["Mn", "2a", 0, 0, 0], ["Mn", "4e", 0.25, 0.25, 0], ["Ni", "8j", 0.137, 0.1673, 0.3425]], "relaxed_in": "r²SCAN", "starting_structure": "a calculated one, made by putting other elements into a structure from the Materials Project or the Crystallography Open Database and relaxing it with the learned potential PET-OMat"}, "ground_state": {"method": "r²SCAN", "program": "our DFT code", "energy_above_hull_meV_per_atom": 71, "magnetic_order": "antiferromagnetic", "kind_of_order_is_decided_in_this_method": false}, "notes_on_the_results": {"notes": ["By Löwdin's projections, Mn1's d orbitals hold 5.73 electrons, and dxy + dx²−y² − (dxz + dyz)/2 − dz² is 0.00, with z along the axis of Vzz; Mn2's d orbitals hold 5.70 electrons, and dxy + dx²−y² − (dxz + dyz)/2 − dz² is +0.01, with z along the axis of Vzz. These counts move charge from anions to cations, so they compare only between sites with like neighbours, and to about 0.03 electron. A positive imbalance makes Vzz more positive, but uneven p orbitals, which aren't counted, often outweigh it.", "At Zr and Ni, a coarser mesh of k-points may change the gradient by up to a quarter, or by 0.04 × 10²¹ V/m² where it is small.", "The gradients are those of the magnetic state, whose order, uneven filling of the orbitals or slight distortion can give a site a gradient or an asymmetry that the structure's symmetry forbids. Where it makes a site's atoms differ, the largest is given. Vzz runs from +3.27 to +4.66 at Zr and from −2.97 to +2.10 at Ni. An NQR line leaves out the hyperfine field of that order, which would split it.", "The remaining notes are on the crystal's structure and ground state.", "The magnetic order is undecided, since the lowest states are too close to rank with confidence.", "In its magnetic order, a distortion shifts atoms by up to 0.09 Å, which is averaged out in the structure that is given."]}, "run_times": {"this_property": ["Our DFT code, r²SCAN single point with electric field gradients, 2 runs (18 atoms, spin-polarised): 1.8 min (384 k-points) and 3.3 min (792 k-points) on 16 vCPUs (AMD EPYC).", "Our DFT code, r²SCAN single point (18 atoms, 384 k-points, spin-polarised): 2.4 min on 16 vCPUs (AMD EPYC).", "Together these used 2.0 vCPU-hours."]}}